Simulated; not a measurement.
{"series": "on hydroxylated anatase TiO₂(001), with 4.7 terminal OH per nm²: first a precursor of Ti binds at O–H and loses NMe₂ as HNMe₂; and in this step H₂O replaces the grafted group's NMe₂ with OH, releasing HNMe₂", "what_changes": "the rest of the precursor", "about": "These values are gathered from the members' own records, and the series may have further members that aren't given here. A pair of members is compared in the methods that have both. The methods disagree on it if two put it in opposite orders, each by more than any stated margin, and it's otherwise too close to tell if one is within that margin. Signs are counted likewise. A percentage is null where the mean size is within the margin. Agreement between methods doesn't show that they're right.", "quantities": [{"quantity": "the adsorption energy, in eV", "methods_and_checks": ["Plane-wave PAW DFT on slabs in the DFT code, with no zero-point terms. A learned potential proposed the structures, r²SCAN+rVV10 converged them, and any other method is a single point on those. This sort of step missed our check against measurements. Against 4 measured apparent activation energies, of silanes with silica's OH and of water with Al–CH₃, with zero-point terms added, r²SCAN+rVV10 was off by 0.27 eV on average (31% of their mean size), and too low in 2. On the same structures the error was 0.26 eV (30%) in HSE06-D3(BJ), 0.28 eV (33%) in rev-vdW-DF2, 0.48 eV (56%) in RPBE. Of 5 differences over 0.3 eV between those cases, r²SCAN+rVV10 had the right sign in 3, and was off by 0.45 eV (55%) on average. One reference was measured in supercritical CO₂, and one is our slope through two measured rates. No barrier of a metal precursor, or on a nitride, was checked. As a rough test of energies, one molecule's ligand exchanges in r²SCAN+rVV10 released this share of a whole cycle's measured heat, which includes the film's condensation: 72% for Al₂O₃. RPBE has no dispersion term, so can put a state that dispersion binds, as it does a large adsorbed molecule, far too high. The methods' agreement is therefore also counted without it."], "members": [{"member": "Ti(NMe₂)₄", "note": "Its own record lists a doubt. It counts from a metastable form of the surface, which other members may not.", "r²SCAN+rVV10": -0.7, "HSE06-D3(BJ)": -0.68, "rev-vdW-DF2": -0.63, "RPBE": -0.28}, {"member": "TiCp(NMe₂)₃", "note": "Its own record lists a doubt.", "r²SCAN+rVV10": -0.59, "HSE06-D3(BJ)": -0.55, "rev-vdW-DF2": -0.52, "RPBE": -0.14}], "agreement": {"margin": 0.03, "all methods but RPBE": {"on_each_member's_sign": {"agree": 2, "disagree": 0}, "on_each_pair's_order": {"agree": 1, "disagree": 0}}, "all methods": {"on_each_member's_sign": {"agree": 2, "disagree": 0}, "on_each_pair's_order": {"agree": 1, "disagree": 0}}, "HSE06-D3(BJ) against r²SCAN+rVV10": {"on_each_member's_sign": {"agree": 2, "disagree": 0}, "on_each_pair's_order": {"agree": 1, "disagree": 0}, "mean_difference": 0.03, "mean_absolute_difference_as_percent_of_the_mean_size": 4.7, "mean_absolute_difference_in_changes_between_members_as_percent_of_their_mean_size": 18.2}, "rev-vdW-DF2 against r²SCAN+rVV10": {"on_each_member's_sign": {"agree": 2, "disagree": 0}, "on_each_pair's_order": {"agree": 1, "disagree": 0}, "mean_difference": 0.07, "mean_absolute_difference_as_percent_of_the_mean_size": 10.9, "mean_absolute_difference_in_changes_between_members_as_percent_of_their_mean_size": 0.0}, "RPBE against r²SCAN+rVV10": {"on_each_member's_sign": {"agree": 2, "disagree": 0}, "on_each_pair's_order": {"agree": 1, "disagree": 0}, "mean_difference": 0.435, "mean_absolute_difference_as_percent_of_the_mean_size": 67.4, "mean_absolute_difference_in_changes_between_members_as_percent_of_their_mean_size": 27.3}}}, {"quantity": "the reaction energy, in eV", "methods_and_checks": ["Plane-wave PAW DFT on slabs in the DFT code, with no zero-point terms. A learned potential proposed the structures, r²SCAN+rVV10 converged them, and any other method is a single point on those. This sort of step missed our check against measurements. Against 4 measured apparent activation energies, of silanes with silica's OH and of water with Al–CH₃, with zero-point terms added, r²SCAN+rVV10 was off by 0.27 eV on average (31% of their mean size), and too low in 2. On the same structures the error was 0.26 eV (30%) in HSE06-D3(BJ), 0.28 eV (33%) in rev-vdW-DF2, 0.48 eV (56%) in RPBE. Of 5 differences over 0.3 eV between those cases, r²SCAN+rVV10 had the right sign in 3, and was off by 0.45 eV (55%) on average. One reference was measured in supercritical CO₂, and one is our slope through two measured rates. No barrier of a metal precursor, or on a nitride, was checked. As a rough test of energies, one molecule's ligand exchanges in r²SCAN+rVV10 released this share of a whole cycle's measured heat, which includes the film's condensation: 72% for Al₂O₃. RPBE has no dispersion term, so can put a state that dispersion binds, as it does a large adsorbed molecule, far too high. The methods' agreement is therefore also counted without it."], "members": [{"member": "Ti(NMe₂)₄", "note": "Its own record lists a doubt. It counts from a metastable form of the surface, which other members may not. In RPBE another of its products lies lower.", "r²SCAN+rVV10": -0.69, "HSE06-D3(BJ)": -0.56, "rev-vdW-DF2": -0.57, "RPBE": -0.74}, {"member": "TiCp(NMe₂)₃", "note": "Its own record lists a doubt.", "r²SCAN+rVV10": -0.52, "HSE06-D3(BJ)": -0.5, "rev-vdW-DF2": -0.5, "RPBE": -1.05}], "agreement": {"margin": 0.03, "all methods but RPBE": {"on_each_member's_sign": {"agree": 2, "disagree": 0}, "on_each_pair's_order": {"agree": 1, "disagree": 0}}, "all methods": {"on_each_member's_sign": {"agree": 2, "disagree": 0}, "on_each_pair's_order": {"agree": 0, "disagree": 1}}, "HSE06-D3(BJ) against r²SCAN+rVV10": {"on_each_member's_sign": {"agree": 2, "disagree": 0}, "on_each_pair's_order": {"agree": 1, "disagree": 0}, "mean_difference": 0.075, "mean_absolute_difference_as_percent_of_the_mean_size": 12.4, "mean_absolute_difference_in_changes_between_members_as_percent_of_their_mean_size": 64.7}, "rev-vdW-DF2 against r²SCAN+rVV10": {"on_each_member's_sign": {"agree": 2, "disagree": 0}, "on_each_pair's_order": {"agree": 1, "disagree": 0}, "mean_difference": 0.07, "mean_absolute_difference_as_percent_of_the_mean_size": 11.6, "mean_absolute_difference_in_changes_between_members_as_percent_of_their_mean_size": 58.8}, "RPBE against r²SCAN+rVV10": {"on_each_member's_sign": {"agree": 2, "disagree": 0}, "on_each_pair's_order": {"agree": 0, "disagree": 1}, "mean_difference": -0.29, "mean_absolute_difference_as_percent_of_the_mean_size": 47.9, "mean_absolute_difference_in_changes_between_members_as_percent_of_their_mean_size": 282.4}}}]}